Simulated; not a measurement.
{"formula": "C9H6O", "space_group": "P2_12_12_1", "property": "band gap under pressure", "method": {"name": "r²SCAN+rVV10, from cells of slightly less and more volume with the shape and atoms relaxed, at 0 K", "program": "dft", "known_error": "In our tests of r²SCAN on nine mostly stiff crystals without moments, the gap's dE/d ln V was on average 1.0 eV from the measured one and its dE/dP 7 meV per GPa, though a soft crystal's error per GPa can be many times that."}, "notes": ["Its molecules, chains or layers are only weakly bound to one another, so the modulus, and any slope per GPa, is rough.", "The remaining notes are on the crystal's structure and ground state.", "In a crystal of molecules, the gap in r²SCAN+rVV10 was typically 35 to 45% narrower than by G₀W₀ in our tests."], "values": {"gap_slope_with_pressure_meV_per_GPa": -154, "gap_slope_with_log_volume_eV": 1.69, "least_direct_gap_slope_with_log_volume_eV": 1.59, "hydrostatic_bulk_modulus_GPa": 11.0}, "structure": {"cell": {"a": 6.815, "b": 8.775, "c": 10.674}, "sites": [["C", "4a", 0.1017, 0.2212, 0.2988], ["C", "4a", 0.109, 0.0963, 0.5047], ["C", "4a", 0.1124, 0.2313, 0.4352], ["C", "4a", 0.1175, 0.1008, 0.6339], ["C", "4a", 0.1245, 0.3718, 0.4965], ["C", "4a", 0.128, 0.2417, 0.696], ["C", "4a", 0.1324, 0.3774, 0.6257], ["C", "4a", 0.133, 0.2478, 0.8288], ["C", "4a", 0.135, 0.2548, 0.9418], ["H", "4a", 0.0798, 0.1041, 0.2619], ["H", "4a", 0.0992, -0.0121, 0.4562], ["H", "4a", 0.1136, -0.0036, 0.6876], ["H", "4a", 0.1287, 0.4758, 0.4417], ["H", "4a", 0.135, 0.2667, 0.0421], ["H", "4a", 0.146, 0.4857, 0.6735], ["O", "4a", 0.1142, 0.3295, 0.2275]], "relaxed_in": "r²SCAN+rVV10", "starting_structure": "a measured one from the Crystallography Open Database"}, "ground_state": {"method": "r²SCAN+rVV10", "program": "dft", "energy_above_hull_meV_per_atom": 339, "band_gap_eV": 2.54, "magnetic_order": "none"}, "notes_on_the_results": {"notes": ["With 2% less and more volume (steps of 0.02 in ln V), and the shape and atoms relaxed, the pressure changes by +0.24 and −0.20 GPa, which is a bulk modulus of 11.0 GPa. Each 1% of volume changes a by 0.55%, b by 0.36% and c by 0.09%.", "The r²SCAN+rVV10 gap changes by −34 meV when squeezed and by +34 meV when stretched, so dE/d ln V is 1.69 eV and dE/dP is −153.8 meV per GPa.", "The least direct gap changes by −32 meV when squeezed and by +31 meV when stretched, so its dE/d ln V is 1.59 eV and its dE/dP is −144.6 meV per GPa.", "The remaining notes are on the crystal's structure and ground state.", "Its volume ends 6% smaller than in the measured structure from which it began. The calculation leaves out thermal and zero-point expansion."]}, "run_times": {"this_property": ["r²SCAN+rVV10 relaxation in a fixed cell, 6 runs (64 atoms, 72 k-points): from 50 s (4 steps) to 2.4 min (9 steps) on 16 vCPUs (Intel Xeon), summing to 8.2 min.", "r²SCAN+rVV10 single point with band energies, 3 runs (64 atoms, 16 k-points, bands at 35 k-points): 13 to 23 s each on 16 vCPUs, summing to 58 s.", "Together these used 2.4 vCPU-hours."]}}